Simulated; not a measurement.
{"formula": "Tl2NdSmSe4", "space_group": "P2/m", "property": "electric field gradients and quadrupole couplings", "method": {"name": "r²SCAN+rVV10", "program": "our DFT code", "known_error": "In our tests on 74 crystals, 83 quadrupole couplings of various elements lay typically 10% from the measured ones, and within 25% four times in five, though small ones can be far off."}, "notes": ["The gradients are for atoms at rest. Vzz is the tensor's principal value of largest size. A site's number counts its element's sites in the structure's order.", "Spin–orbit coupling is left out, which can move the gradients at and beside Tl. In our tests it moved some heavy elements' by next to nothing, and Bi's in Bi₂Se₃ by over half.", "We haven't compared a gradient at Tl1 and Tl2 with measurement, so the known error doesn't cover it.", "The remaining notes are on the crystal's structure and ground state.", "Nd and Sm are calculated as trivalent, with their 4f electrons held in the core, so those moments and levels are left out. Their PAW files are pslibrary's, regenerated with an added f projector that was set by agreement with VASP.", "Sm's empty 4f level may really lie below the conduction band, and narrow the gap.", "The gap in r²SCAN+rVV10 is typically 20 to 30% too narrow, by our tests.", "The ground state's values with spin–orbit coupling are our DFT code's without it, plus the changes that VASP finds in r²SCAN, since our DFT code can't add it with our PAW files that hold 4f electrons in the core."], "structure": {"cell": {"a": 7.357, "b": 4.247, "c": 8.054, "beta": 107.72}, "sites": [["Tl", "1a", 0, 0, 0], ["Tl", "1e", 0.5, 0.5, 0], ["Nd", "1f", 0, 0.5, 0.5], ["Sm", "1g", 0.5, 0, 0.5], ["Se", "2m", 0.2407, 0, 0.7129], ["Se", "2n", 0.2659, 0.5, 0.2886]], "relaxed_in": "r²SCAN+rVV10", "starting_structure": "a calculated one from the Alexandria database"}, "values": {"sites": {"Tl1": {"Vzz_1e21_V_per_m2": -4.99, "asymmetry": 0.02}, "Tl2": {"Vzz_1e21_V_per_m2": -5.23, "asymmetry": 0.02}, "Nd": {"Vzz_1e21_V_per_m2": null}, "Sm": {"Vzz_1e21_V_per_m2": null}, "Se1": {"Vzz_1e21_V_per_m2": 2.44, "asymmetry": 0.23, "Vzz_axis": "at 53° to its shortest bond (to Sm)"}, "Se2": {"Vzz_1e21_V_per_m2": 2.16, "asymmetry": 0.28, "Vzz_axis": "at 55° to its shortest bond (to Sm)"}}}, "ground_state": {"method": "r²SCAN+rVV10", "program": "our DFT code", "energy_above_hull_meV_per_atom": 1, "magnetic_order_without_4f_moments": "none"}, "notes_on_the_results": {"notes": ["In 10²¹ V/m², Vzz comes out as +2.03 (asymmetry 0.26) at Nd and +1.61 (asymmetry 0.24) at Sm. That isn't given as a value, since the 4f electrons are frozen as a round shell, which leaves out their own gradient.", "By Löwdin's projections, Se1's p orbital along the axis of Vzz holds 1.54 electrons, and the two across it 1.57 each on average; Se2's p orbital along the axis of Vzz holds 1.54 electrons, and the two across it 1.57 each on average. These counts move charge from anions to cations, so they compare only between sites with like neighbours, and to about 0.03 electron. In our tests an imbalance of under 0.2 electron followed the gradient poorly."]}, "run_times": {"this_property": ["Our DFT code, r²SCAN+rVV10 single point with electric field gradients (8 atoms, 168 k-points): 35 s on 4 vCPUs (Intel Xeon).", "Our DFT code, r²SCAN+rVV10 single point (8 atoms, 168 k-points): 40 s on 4 vCPUs (Intel Xeon).", "Together these used 5.0 vCPU-minutes."]}}